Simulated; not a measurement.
{"formula": "La2Si2O7", "space_group": "P1", "property": "point defect", "of": {"defect": "P on Si's site", "site": ["Si", "1a", 0.4614, 0.8725, 0.0539]}, "method": {"name": "r²SCAN supercell at one k-point, searched from several starting structures in PBEsol, corrected for its size, and set against HSE06's band edges", "program": "VASP 6.6.1, with our DFT code for the band edges and the permittivity, and pydefect 0.10.1 for the correction"}, "notes": ["The remaining notes are on the crystal's structure and ground state.", "The gap in r²SCAN is typically 20 to 30% too narrow, by our tests."], "caution": "Some of these results are doubtful; see the notes after them.", "structure": {"cell": {"a": 6.768, "b": 6.952, "c": 6.988, "alpha": 63.68, "beta": 88.03, "gamma": 88.82}, "sites": [["La", "1a", 0, 0, 0], ["La", "1a", 0.0624, 0.5271, 0.481], ["La", "1a", 0.3081, 0.003, 0.4921], ["La", "1a", 0.5745, 0.4412, 0.8538], ["Si", "1a", 0.1111, 0.4818, 0.9661], ["Si", "1a", 0.4614, 0.8725, 0.0539], ["Si", "1a", 0.5766, 0.4371, 0.3561], ["Si", "1a", 0.8082, 0.0183, 0.497], ["O", "1a", 0.0267, 0.6077, 0.0987], ["O", "1a", 0.2397, 0.6227, 0.7421], ["O", "1a", 0.2565, 0.2794, 0.0967], ["O", "1a", 0.3138, 0.9631, 0.857], ["O", "1a", 0.3205, 0.8202, 0.2652], ["O", "1a", 0.3667, 0.3552, 0.4779], ["O", "1a", 0.5556, 0.6257, 0.107], ["O", "1a", 0.6385, 0.0407, 0.01], ["O", "1a", 0.6437, 0.8488, 0.6441], ["O", "1a", 0.6755, 0.2317, 0.3233], ["O", "1a", 0.7085, 0.5079, 0.4982], ["O", "1a", 0.9316, 0.3906, 0.874], ["O", "1a", 0.9541, 0.9165, 0.3747], ["O", "1a", 0.9636, 0.1155, 0.6073]], "relaxed_in": "r²SCAN", "starting_structure": "a guess, made by putting other elements into another crystal's structure, and relaxing or resizing it with learned potentials"}, "values": {"host_band_gap_eV": 6.16, "stable_charges": [1, -1], "transition_levels": [{"charges": "+1/-1", "above_valence_band_eV": 4.83, "below_conduction_band_eV": 1.33}], "formation_energy_with_fermi_level_at_valence_band_top_eV": {"+1": -3.2, "-1": 6.46}, "formation_energy_with_fermi_level_in_mid_gap_eV": -0.12, "growth_for_these_energies": {"favours_the_defect": "most", "chemical_potentials_from_elements_at_0_K_eV": {"P": -0.08, "Si": -1.39}, "in_equilibrium_with": ["solid La₂SiO₅ from the Materials Project", "solid LaP₅ from the Materials Project", "solid LaPO₄ from the Materials Project"]}}, "ground_state": {"method": "r²SCAN", "program": "our DFT code", "energy_above_hull_meV_per_atom": 18, "magnetic_order": "none"}, "notes_on_the_results": {"notes": ["Charges from +1 to −1 were calculated, in a supercell of 66 atoms whose images lie 9.6 Å apart. There, at one mean-value k-point, away from Γ, VASP relaxed 14 defect structures with PBEsol, and then, with r²SCAN, the best at each charge that the defect held. A relaxation stops, often at its first step in the second functional, once it is predicted to gain under 4 meV more in the first or 8 meV in the second, and that gain is counted. One that runs out of steps may have up to 50 meV left. The size correction (after Kumagai and Oba) uses a static permittivity of 11.5 to 14.9 by axis. Of three sites it is on the one that is lowest at a charge of +1, by 0.22 and 0.58 eV in PBEsol. Its other charges were started only there, and on another site its levels may differ. Of the four sites that Si has, only three were calculated.", "Aligned by the mean electrostatic potential, HSE06's valence-band top lies 0.78 eV below r²SCAN's, and its conduction-band bottom 0.36 eV above r²SCAN's, whose gap is 5.02 eV with the supercell's settings. Unless it is said below, a deep level stays put while those edges move, so its depth changes by that edge's shift.", "The level (+1/−1) takes more than one electron at once (negative U), and there the charge 0 lies 0.25 eV higher with its electron self-trapped (and its self-interaction taken out).", "At a charge of +1, it has 4 O at 1.51 to 1.62 Å, where Si had 4 O at 1.61 to 1.70 Å. At a charge of −1, it has 3 O at 1.57 to 1.70 Å, where Si had 4 O at 1.61 to 1.70 Å (of which 1 O is now 2.80 Å away), and one O atom has moved 1.8 Å away from the defect's site.", "The following capture's numbers are only for information, and aren't settled, since one of its two states is never stable. At a charge of 0 the defect can capture a hole from the valence-band top, which frees 5.08 eV. The atoms then move, by 3.3 amu^½ Å in mass-weighted distance, and give 0.96 eV to phonons, so the emission peaks at 4.11 eV. Of that relaxation, 0.39 eV is the correction for the cell's size, mostly for the ions' polarisation beyond it. The motion and its forces are only those within the cell. By the forces that set off that motion, the phonons' mean energy is 59 meV, and so the Huang–Rhys factor is 16. That makes the band 0.56 eV wide at half its height in the cold, and 0.62 eV at 300 K. The two states' parabolas cross 4.4 eV up, which is the classical barrier to capture without light. Any error in HSE06's gap passes into these energies. This capture is at the level (+1/0), 5.08 eV above the valence-band top and 1.08 eV below the conduction-band bottom. That isn't among the levels above, since the state at a charge of 0 misses being stable by 0.25 eV where it comes nearest. In that state the electron traps itself. It is shared by two La, which close from 3.57 to 3.32 Å and hold 48% and 44% of its orbital.", "Much of the conduction-band bottom lies on La, whose 4f levels r²SCAN misplaces, so the defect's levels are less sure than usual.", "With the Fermi level at the valence-band top, the formation energy is 1.88 eV at a charge of 0. By these runs that charge is never stable.", "O₂ is taken as no richer than at 1000 K and 1 bar, and all else is at 0 K. With the Fermi level less than 3.20 eV above the valence-band top its energy is below zero, so it would form until it had pushed the Fermi level back.", "Only the nearest neighbours are listed, so longer bonds may be left out. HSE06 often makes so wide a gap too narrow, by a few tenths of an eV or, in the widest, by over 2 eV, so levels may lie further from one edge or both than is given, and one just inside the true gap may be missed. The edges' error also passes into the formation energies of charged states, and of those with a shallow or localised carrier.", "The remaining notes are on the crystal's structure and ground state.", "The crystal lies 18 meV per atom above another structure of this formula, in space group P4_1."], "on_the_method": {"known_error": "Twenty donors' levels were 0.15 eV from measured ones on average, but the seven deeper than 0.1 eV were 0.4 off and the worst 1.4; formation energies were 0.5 eV off for Schottky and Frenkel pairs, nearly all in halides, and a like calculation of neutral oxygen vacancies was 0.8 eV off."}}, "run_times": {"this_property": ["Our DFT code, r²SCAN single point (22 atoms, 36 k-points): 34 s on 4 vCPUs (Intel Xeon).", "Our DFT code, HSE06 single point with band energies (22 atoms, 3×3×3 k-mesh, bands at 2 k-points): 97 s on 16 vCPUs (AMD EPYC).", "Our DFT code, r²SCAN single point with band energies (22 atoms, 72 k-points, bands at 4 k-points): 18 s on 16 vCPUs (Intel Xeon).", "Our DFT code, r²SCAN DFPT Γ-point phonons, permittivity and Born charges with their ground state (22 atoms, 36 k-points, further k-points of its own for the field's response): 75 s on 16 vCPUs (AMD EPYC).", "pydefect, finite-size charge corrections, 21 runs: 2 to 3 s each on 4 vCPUs, summing to 51 s.", "Its runs, timed or not, include those on the perfect crystal, and any on an element, but not those behind its hull of competing phases."]}}